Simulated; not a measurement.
{"formula": "Zr5Fe4Au", "space_group": "P4/mmm", "property": "orbital make-up of the electronic states", "method": {"name": "r²SCAN, with Löwdin's projections of the states", "program": "our DFT code", "known_error": "In our tests on 61 crystals, our DFT code and VASP agreed within 0.05 eV on a centre and 1 point on a share nine times in ten, but another choice of orbitals often changes a share by 10 to 60% of itself, and typically moves a centre by 0.1 eV, or by 0.3 for an early metal's d and 0.7 for a metal's p."}, "notes": ["Our DFT code projects the states on free atoms' orbitals, made orthogonal by Löwdin's method, and our own script averages over energy, so counts and shares are approximate.", "A shell's centre is the mean energy of the middle 80% of its filled states, over all its element's atoms, and its marks are the means around their 10% and 90% points. Its count includes its share of the bonds, so a formally empty shell has one too.", "Energies are from the Fermi level, and states are counted down to −12 eV, or −17 for Zr 4d. A shell may have gaps between its marks, so its centre is a mean and needn't be a level. Weight in a distant band can pull a mark far out, and the centre too.", "Densities of states are of both spins, and are converged to about 5%, except beside narrow peaks and in dips. Those at the Fermi level are averaged over about 0.1 eV, so beside a steep edge they take in its tail.", "The rest of the states lies in shells that aren't named, such as most elements' outer s, or in no orbital, as between the atoms. Most metals' empty p shells aren't projected on, so their neighbours' counts and shares take in part of that weight.", "These states are calculated without spin–orbit coupling, which would split Au 5d.", "The remaining notes are on the crystal's structure and ground state.", "r²SCAN puts the magnetic metals Cr, Fe and Co too low in energy beside many of their compounds, so one that has been made can seem unstable, most of all where that element is among its competing phases.", "r²SCAN can give a metal moments that are too large, or that the real one lacks, and can choose the wrong order."], "values": {"filled_shells": {"Zr 4d": {"electrons_per_atom": 3.2, "centre_eV": -2.09, "lower_mark_eV": -4.2, "upper_mark_eV": -0.5}, "Fe 3d": {"electrons_per_atom": 6.8, "centre_eV": -1.85, "lower_mark_eV": -3.1, "upper_mark_eV": -0.5}, "Au 5d": {"electrons_per_atom": 9.5, "centre_eV": -5.35, "lower_mark_eV": -6.1, "upper_mark_eV": -3.8}}, "states_at_the_fermi_level_per_eV_per_atom": 0.75, "mean_states_per_eV_per_atom_in_ranges_from_the_fermi_level": {"−1.5 to 0 eV": 1.12, "−0.3 to 0 eV": 0.93, "0 to 0.3 eV": 0.79, "0 to 1.5 eV": 0.76}, "shares_at_the_fermi_level_percent": {"Fe 3d": 45, "Zr 4d": 34, "Au 5d": 1, "the rest": 19}, "states_at_the_fermi_level_per_eV_per_atom_of_its_element": {"Zr 4d": 0.51, "Fe 3d": 0.85, "Au 5d": 0.1}}, "structure": {"cell": {"a": 3.238, "c": 16.561}, "sites": [["Zr", "1a", 0, 0, 0], ["Zr", "2g", 0, 0, 0.1935], ["Zr", "2g", 0, 0, 0.3847], ["Fe", "2h", 0.5, 0.5, 0.0963], ["Fe", "2h", 0.5, 0.5, 0.2929], ["Au", "1d", 0.5, 0.5, 0.5]], "relaxed_in": "r²SCAN", "starting_structure": "a guess, made by putting other elements into a known structure and scaling its cell"}, "ground_state": {"method": "r²SCAN", "program": "our DFT code", "energy_above_hull_meV_per_atom": 125, "magnetic_order": "antiferromagnetic"}, "notes_on_the_results": {"notes": ["Within 1.5 eV of the Fermi level the density of states, per eV and atom and averaged over about 0.1 eV, is highest (1.36) at −1.00 eV. Within 1.5 eV of the Fermi level it is lowest (0.67) at +0.75 eV."]}, "run_times": {"this_property": ["Our DFT code, r²SCAN single point with density of states (20 atoms, 363 k-points, 1,200-point k-mesh for the density of states, spin-polarised): 3.7 min on 16 vCPUs (AMD EPYC)."]}}